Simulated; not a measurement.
{"formula": "Tl3Ba2UTe6", "space_group": "C2/m", "property": "altermagnetism and spin splitting", "method": {"name": "r²SCAN+rVV10", "program": "dft", "known_error": "Its classing of a given order agreed with a second analysis for all 137 antiferromagnets in our tests, so it is as sure as the calculated order and structure."}, "notes": ["The values leave out spin–orbit coupling.", "The remaining notes are on the crystal's structure and ground state.", "A partly filled 5f shell has several states in r²SCAN, and a calculation can end in one that is up to 0.1 eV per atom above the lowest, with another gap and another ranking of the magnetic orders.", "The moments on uranium are the spins alone, without the orbital moment, which opposes the spin and is usually as large or larger. The real moments on uranium, and their order, may be quite different, or they may vanish.", "With moments on an open 5f shell, the gap in r²SCAN+rVV10 was typically one to two thirds of HSE06's in our tests, both without spin–orbit coupling, which may narrow them.", "r²SCAN+rVV10 can choose the wrong magnetic order, or give one to a crystal that really has none."], "caution": "The crystal's structure or ground state is in some doubt; see the notes after the results.", "structure": {"cell": {"a": 8.35, "b": 14.288, "c": 8.277, "beta": 109.28}, "sites": [["Tl", "2a", 0, 0, 0], ["Tl", "4g", 0, 0.3297, 0], ["Ba", "4h", 0, 0.165, 0.5], ["U", "2d", 0, 0.5, 0.5], ["Te", "4i", 0.2876, 0, 0.7369], ["Te", "8j", 0.2219, 0.3536, 0.7261]], "relaxed_in": "r²SCAN+rVV10", "starting_structure": "a calculated one from the Alexandria database"}, "values": {"is_altermagnet": false, "largest_spin_moment_within_a_sphere_μB": 1.75}, "ground_state": {"method": "r²SCAN+rVV10", "program": "dft", "energy_above_hull_meV_per_atom": 28, "magnetic_order": "antiferromagnetic"}, "notes_on_the_results": {"notes": ["In the calculated order, spins are opposed in 1/3 of the U–U pairs at 8.28 Å and in none at 8.35 Å. The real crystal's pattern can be another.", "It isn't an altermagnet, since a translation takes one spin's atoms to the other's, which makes the two spins' bands the same at every k-point. None of the orders that were searched is one.", "The remaining notes are on the crystal's structure and ground state.", "The ground state's band edges weren't searched for again with spin–orbit coupling, so its gap with that may be too wide."]}}